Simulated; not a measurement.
{"formula": "Ca3Al2N4", "space_group": "C2/c", "property": "point defect", "of": {"defect": "Al on Ca's site", "site": ["Ca", "4e", 0, 0.1014, 0.25]}, "method": {"name": "r²SCAN supercell at one k-point, searched from several starting structures in PBEsol, corrected for its size, and set against HSE06's band edges", "program": "VASP 6.6.1, with our DFT code for the band edges and the permittivity, and pydefect 0.10.1 for the correction", "known_error": "This sort of defect wasn't checked systematically, but donors' levels deeper than 0.1 eV were 0.4 eV from measured ones on average, and anion vacancies' 0.6 eV; formation energies were 0.5 eV off for Schottky and Frenkel pairs, nearly all in halides, and a like calculation of neutral oxygen vacancies was 0.8 eV off."}, "notes": ["N₂ is taken as no richer than at 1000 K and 1 bar, and all else is at 0 K.", "Places off the site weren't searched at a charge of +1, and so small an ion may lie lower at one. Only the nearest neighbours are listed, so longer bonds may be left out. HSE06 often makes so wide a gap too narrow, by a few tenths of an eV or, in the widest, by over 2 eV, so levels may lie further from one edge or both than is given, and one just inside the true gap may be missed. The edges' error also passes into the formation energies of charged states, and of those with a shallow or localised carrier.", "The remaining notes are on the crystal's structure and ground state.", "The gap in r²SCAN is typically 20 to 30% too narrow, by our tests."], "caution": "Some of these results are doubtful; see the notes after them.", "structure": {"cell": {"a": 10.553, "b": 8.23, "c": 5.495, "beta": 92.14}, "sites": [["Ca", "4e", 0, 0.1014, 0.25], ["Ca", "8f", 0.1157, 0.362, 0.546], ["Al", "8f", 0.2047, 0.1187, 0.912], ["N", "8f", 0.1221, 0.319, 0.0194], ["N", "8f", 0.1632, 0.0734, 0.5817]], "relaxed_in": "r²SCAN", "starting_structure": "a measured one from the Crystallography Open Database"}, "values": {"host_band_gap_eV": 3.75, "stable_charges": [1, 0, -1], "transition_levels": [{"charges": "+1/0", "above_valence_band_eV": 2.87, "below_conduction_band_eV": 0.88}, {"charges": "0/-1", "above_valence_band_eV": 3.32, "below_conduction_band_eV": 0.43}], "formation_energy_with_fermi_level_at_valence_band_top_eV": {"+1": 0.0, "0": 2.87, "-1": 6.19}, "formation_energy_with_fermi_level_in_mid_gap_eV": 1.87, "growth_for_these_energies": {"favours_the_defect": "most", "chemical_potentials_from_elements_at_0_K_eV": {"Al": -0.92, "Ca": -0.12}, "in_equilibrium_with": ["solid Ca₃Al₃N₅ from the Materials Project", "solid Ca₂N from the Materials Project"]}, "opposite_growth": {"chemical_potentials_from_elements_at_0_K_eV": {"Al": -2.52, "Ca": -0.95}, "in_equilibrium_with": ["N₂ gas at 1000 K and 1 bar", "solid Ca₃AlN₃ from the Materials Project"], "adds_to_formation_energy_eV": 0.76}, "unpaired_electrons": {"+1": 0, "0": 1, "-1": 0}, "capture_of_a_carrier": {"charge_before": 0, "captures": "hole", "zero_phonon_line_eV": 2.87, "relaxation_energy_eV": 1.0, "mean_phonon_energy_meV": 54, "huang_rhys_factor": 18.6, "classical_barrier_to_nonradiative_capture_eV": 0.88, "emission_peak_if_radiative_eV": 1.87, "emission_width_at_300_K_eV": 0.62}}, "ground_state": {"method": "r²SCAN", "program": "our DFT code", "energy_above_hull_meV_per_atom": 0, "magnetic_order": "none"}, "notes_on_the_results": {"notes": ["Charges from +1 to −1 were calculated, in a supercell of 72 atoms whose images lie 9.9 Å apart. There, at one mean-value k-point, away from Γ, VASP relaxed ten defect structures with PBEsol, and then, with r²SCAN, the best at each charge that the defect held. A relaxation stops, often at its first step in the second functional, once it is predicted to gain under 4 meV more in the first or 8 meV in the second, and that gain is counted. One that runs out of steps may have up to 50 meV left. The size correction (after Kumagai and Oba) uses a static permittivity of 15 to 20 by axis. Of two sites it is on the one that is lowest at a charge of +1, by 0.89 eV in PBEsol. Its other charges were started only there, and on another site its levels may differ.", "Aligned by the mean electrostatic potential, HSE06's valence-band top lies 0.57 eV below r²SCAN's, and its conduction-band bottom 0.23 eV above r²SCAN's, whose gap is 2.95 eV with the supercell's settings. Unless it is said below, a deep level stays put while those edges move, so its depth changes by that edge's shift.", "At a charge of +1, it has 4 N at 1.95 to 2.28 Å, 4 Al at 2.67 to 2.85 Å and 2 Ca at 3.08 Å, where Ca had 6 N at 2.45 to 2.57 Å, 4 Al at 2.91 to 2.93 Å and 2 Ca at 2.93 Å (of which 2 N are now 2.82 Å away), and lies 0.4 Å off the site. At a charge of 0, with one unpaired electron and 33% of the atoms' spin on one Al, it has 3 N at 1.95 to 2.04 Å, 4 Al at 2.52 to 2.88 Å and 2 Ca at 2.92 to 3.04 Å, where Ca had 6 N at 2.45 to 2.57 Å, 4 Al at 2.91 to 2.93 Å and 2 Ca at 2.93 Å (of which 3 N are now 2.91 to 3.12 Å away), and lies 0.6 Å off the site. At a charge of −1, it has 3 N at 2.01 to 2.09 Å, 4 Al at 2.55 to 2.93 Å and 2 Ca at 2.84 to 2.93 Å, where Ca had 6 N at 2.45 to 2.57 Å, 4 Al at 2.91 to 2.93 Å and 2 Ca at 2.93 Å (of which 3 N are now 3.05 to 3.24 Å away), and lies 0.6 Å off the site.", "At a charge of 0 the defect can capture a hole from the valence-band top, which frees 2.87 eV. The atoms then move, by 3.9 amu^½ Å in mass-weighted distance, and give 1.00 eV to phonons, so the emission peaks at 1.87 eV. Of that relaxation, 0.29 eV is the correction for the cell's size, mostly for the ions' polarisation beyond it. The motion and its forces are only those within the cell. By the forces that set off that motion, the phonons' mean energy is 54 meV, and so the Huang–Rhys factor is 19. That makes the band 0.54 eV wide at half its height in the cold, and 0.62 eV at 300 K. The two states' parabolas cross 0.88 eV up, which is the classical barrier to capture without light. Any error in HSE06's gap passes into these energies. Stiff modes rule the phonons' mean energy, so the Huang–Rhys factor is a lower bound. In our tests in GaN, this method's emission peaks were 0.15 to 0.9 eV too low.", "Another form of this crystal is 5 meV per atom lower, so this one may be unstable to a distortion that this supercell can't hold."]}, "run_times": {"this_property": ["Our DFT code, r²SCAN single point (18 atoms, 48 k-points): 7 s on 4 vCPUs (AMD EPYC).", "Our DFT code, HSE06 single point with band energies (18 atoms, 50 k-points, bands at 2 k-points): 86 s on 16 vCPUs (AMD EPYC).", "Our DFT code, r²SCAN single point with band energies (18 atoms, 90 k-points, bands at 4 k-points): 13 s on 4 vCPUs (AMD EPYC).", "Our DFT code, r²SCAN DFPT Γ-point phonons, permittivity and Born charges with their ground state (18 atoms, 72 k-points, further k-points of its own for the field's response): 33 s on 16 vCPUs (AMD EPYC).", "pydefect, finite-size charge corrections, 11 runs: 2 to 3 s each on 4 vCPUs, summing to 27 s.", "Its runs, timed or not, include those on the perfect crystal, and any on an element, but not those behind its hull of competing phases."]}}